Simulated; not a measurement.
{"series": "A film of a polar (Pca2₁) fluorite-type crystal (001), 8 cation planes thick, at the polar bulk's lattice, between Ta(110) electrodes", "what_changes": "the film", "about": "These values are gathered from the members' own records, and the series may have further members that aren't given here. A pair of members is compared in the methods that have both. The methods disagree on it if two put it in opposite orders, each by more than any stated margin, and it's otherwise too close to tell if one is within that margin. Signs are counted likewise. A percentage is null where the mean size is within the margin. Agreement between methods doesn't show that they're right.", "quantities": [{"quantity": "the electron barrier at the top electrode, with the polarisation pointing towards it, with HSE06's band edges, in eV", "methods_and_checks": ["Each is a shorted, periodic stack at 0 K, relaxed in r²SCAN+rVV10 in VASP from one domain, with interfaces that the learned potential PET-MAD proposed. The other methods are single points on that structure. The electrodes are strained onto the film, by amounts and in cells that can differ between members. An alloy is one ordered arrangement. A stack with an electrode of pure Fe, Co or Ni has collinear spin, and any other has no spin, even if it's magnetic. A barrier is the distance from the Fermi level to the film's band edge, extrapolated to its outermost cations along the straight line of the electrostatic potential at its middle's atoms, whose slope is the field. In a polar (001) fluorite that line is fitted with a tail from each face, which falls to 31% a plane, so its field is the one that the middle would have without the faces' distortions. The values with HSE06's edges are r²SCAN+rVV10's, moved by HSE06's shift of the edge in the film's bulk, so for one bulk their changes are r²SCAN+rVV10's own. These ideal interfaces miss our marks against measured ones, which are rough, oxidised and full of defects. Our 52 barriers with HSE06's edges are a mean of 0.6 eV (28%) off, counting three that we couldn't calculate as wholly wrong, and their changes between electrodes 0.47 eV (94%), with 71% of signs right. In GaN the Fermi level always came out too near the valence band, by up to 1.2 eV. In our own tests, HSE06 in the whole stack differed from its edges alone by a mean of 0.15 eV, and by up to 0.7 (25%). An electrode twice as thick moved two stacks' barriers by up to 0.07 eV (3%), and Quantum ESPRESSO matched VASP's PBEsol barriers to a mean of 0.01 eV (under 1%). Faces of nearly the same energy can have very different barriers, and the search can miss a lower one. Between HfO₂, Hf₀.₅Zr₀.₅O₂ and ZrO₂ on one electrode, beyond the usual shift between those films, 30% of the barriers differed by over 0.25 eV (14% of their mean), and the worst by 2.5 eV, which can reverse the change on switching. So such a difference may come from the face that was found, and not from the film or electrode."], "members": [{"member": "HfO₂", "note": "Its cell has 79 Å², with an electrode strained by up to 4%.", "HSE06's edges on r²SCAN+rVV10's line-up": 2.47}, {"member": "Hf₀.₅Zr₀.₅O₂", "note": "Its cell has 79 Å², with an electrode strained by up to 4%.", "HSE06's edges on r²SCAN+rVV10's line-up": 2.14}, {"member": "ZrO₂", "note": "Its cell has 80 Å², with an electrode strained by up to 4%.", "HSE06's edges on r²SCAN+rVV10's line-up": 1.84}]}, {"quantity": "the electron barrier at the top electrode, with the polarisation pointing towards it, in eV", "methods_and_checks": ["Each is a shorted, periodic stack at 0 K, relaxed in r²SCAN+rVV10 in VASP from one domain, with interfaces that the learned potential PET-MAD proposed. The other methods are single points on that structure. The electrodes are strained onto the film, by amounts and in cells that can differ between members. An alloy is one ordered arrangement. A stack with an electrode of pure Fe, Co or Ni has collinear spin, and any other has no spin, even if it's magnetic. A barrier is the distance from the Fermi level to the film's band edge, extrapolated to its outermost cations along the straight line of the electrostatic potential at its middle's atoms, whose slope is the field. In a polar (001) fluorite that line is fitted with a tail from each face, which falls to 31% a plane, so its field is the one that the middle would have without the faces' distortions. These ideal interfaces miss our marks against measured ones, which are rough, oxidised and full of defects. Our 52 barriers with HSE06's edges are a mean of 0.6 eV (28%) off, counting three that we couldn't calculate as wholly wrong, and their changes between electrodes 0.47 eV (94%), with 71% of signs right. In GaN the Fermi level always came out too near the valence band, by up to 1.2 eV. In our own tests, HSE06 in the whole stack differed from its edges alone by a mean of 0.15 eV, and by up to 0.7 (25%). An electrode twice as thick moved two stacks' barriers by up to 0.07 eV (3%), and Quantum ESPRESSO matched VASP's PBEsol barriers to a mean of 0.01 eV (under 1%). Faces of nearly the same energy can have very different barriers, and the search can miss a lower one. Between HfO₂, Hf₀.₅Zr₀.₅O₂ and ZrO₂ on one electrode, beyond the usual shift between those films, 30% of the barriers differed by over 0.25 eV (14% of their mean), and the worst by 2.5 eV, which can reverse the change on switching. So such a difference may come from the face that was found, and not from the film or electrode."], "members": [{"member": "HfO₂", "note": "Its cell has 79 Å², with an electrode strained by up to 4%.", "r²SCAN+rVV10": 2.05, "PBEsol": 1.78, "LDA": 1.7, "RPBE": 1.91, "TASK": 2.49}, {"member": "Hf₀.₅Zr₀.₅O₂", "note": "Its cell has 79 Å², with an electrode strained by up to 4%.", "r²SCAN+rVV10": 1.72, "PBEsol": 1.47, "LDA": 1.43, "RPBE": 1.54, "TASK": 2.03}, {"member": "ZrO₂", "note": "Its cell has 80 Å², with an electrode strained by up to 4%.", "r²SCAN+rVV10": 1.43, "PBEsol": 1.21, "LDA": 1.16, "RPBE": 1.26, "TASK": 1.7}], "agreement": {"margin": 0.05, "all methods": {"on_each_member's_sign": {"agree": 3, "disagree": 0}, "on_each_pair's_order": {"agree": 3, "disagree": 0}}, "PBEsol against r²SCAN+rVV10": {"on_each_member's_sign": {"agree": 3, "disagree": 0}, "on_each_pair's_order": {"agree": 3, "disagree": 0}, "mean_difference": -0.247, "mean_absolute_difference_as_percent_of_the_mean_size": 14.2, "mean_absolute_difference_in_changes_between_members_as_percent_of_their_mean_size": 8.1}, "LDA against r²SCAN+rVV10": {"on_each_member's_sign": {"agree": 3, "disagree": 0}, "on_each_pair's_order": {"agree": 3, "disagree": 0}, "mean_difference": -0.303, "mean_absolute_difference_as_percent_of_the_mean_size": 17.5, "mean_absolute_difference_in_changes_between_members_as_percent_of_their_mean_size": 12.9}, "RPBE against r²SCAN+rVV10": {"on_each_member's_sign": {"agree": 3, "disagree": 0}, "on_each_pair's_order": {"agree": 3, "disagree": 0}, "mean_difference": -0.163, "mean_absolute_difference_as_percent_of_the_mean_size": 9.4, "mean_absolute_difference_in_changes_between_members_as_percent_of_their_mean_size": 6.5}, "TASK against r²SCAN+rVV10": {"on_each_member's_sign": {"agree": 3, "disagree": 0}, "on_each_pair's_order": {"agree": 3, "disagree": 0}, "mean_difference": 0.34, "mean_absolute_difference_as_percent_of_the_mean_size": 19.6, "mean_absolute_difference_in_changes_between_members_as_percent_of_their_mean_size": 27.4}}}, {"quantity": "the electron barrier at the top electrode, with the polarisation pointing away from it, with HSE06's band edges, in eV", "methods_and_checks": ["Each is a shorted, periodic stack at 0 K, relaxed in r²SCAN+rVV10 in VASP from one domain, with interfaces that the learned potential PET-MAD proposed. The other methods are single points on that structure. The electrodes are strained onto the film, by amounts and in cells that can differ between members. An alloy is one ordered arrangement. A stack with an electrode of pure Fe, Co or Ni has collinear spin, and any other has no spin, even if it's magnetic. A barrier is the distance from the Fermi level to the film's band edge, extrapolated to its outermost cations along the straight line of the electrostatic potential at its middle's atoms, whose slope is the field. In a polar (001) fluorite that line is fitted with a tail from each face, which falls to 31% a plane, so its field is the one that the middle would have without the faces' distortions. The values with HSE06's edges are r²SCAN+rVV10's, moved by HSE06's shift of the edge in the film's bulk, so for one bulk their changes are r²SCAN+rVV10's own. These ideal interfaces miss our marks against measured ones, which are rough, oxidised and full of defects. Our 52 barriers with HSE06's edges are a mean of 0.6 eV (28%) off, counting three that we couldn't calculate as wholly wrong, and their changes between electrodes 0.47 eV (94%), with 71% of signs right. In GaN the Fermi level always came out too near the valence band, by up to 1.2 eV. In our own tests, HSE06 in the whole stack differed from its edges alone by a mean of 0.15 eV, and by up to 0.7 (25%). An electrode twice as thick moved two stacks' barriers by up to 0.07 eV (3%), and Quantum ESPRESSO matched VASP's PBEsol barriers to a mean of 0.01 eV (under 1%). Faces of nearly the same energy can have very different barriers, and the search can miss a lower one. Between HfO₂, Hf₀.₅Zr₀.₅O₂ and ZrO₂ on one electrode, beyond the usual shift between those films, 30% of the barriers differed by over 0.25 eV (14% of their mean), and the worst by 2.5 eV, which can reverse the change on switching. So such a difference may come from the face that was found, and not from the film or electrode."], "members": [{"member": "HfO₂", "note": "Its cell has 79 Å², with an electrode strained by up to 4%.", "HSE06's edges on r²SCAN+rVV10's line-up": 1.78}, {"member": "Hf₀.₅Zr₀.₅O₂", "note": "Its cell has 79 Å², with an electrode strained by up to 4%.", "HSE06's edges on r²SCAN+rVV10's line-up": 1.56}, {"member": "ZrO₂", "note": "Its cell has 80 Å², with an electrode strained by up to 4%.", "HSE06's edges on r²SCAN+rVV10's line-up": 1.36}]}, {"quantity": "the electron barrier at the top electrode, with the polarisation pointing away from it, in eV", "methods_and_checks": ["Each is a shorted, periodic stack at 0 K, relaxed in r²SCAN+rVV10 in VASP from one domain, with interfaces that the learned potential PET-MAD proposed. The other methods are single points on that structure. The electrodes are strained onto the film, by amounts and in cells that can differ between members. An alloy is one ordered arrangement. A stack with an electrode of pure Fe, Co or Ni has collinear spin, and any other has no spin, even if it's magnetic. A barrier is the distance from the Fermi level to the film's band edge, extrapolated to its outermost cations along the straight line of the electrostatic potential at its middle's atoms, whose slope is the field. In a polar (001) fluorite that line is fitted with a tail from each face, which falls to 31% a plane, so its field is the one that the middle would have without the faces' distortions. These ideal interfaces miss our marks against measured ones, which are rough, oxidised and full of defects. Our 52 barriers with HSE06's edges are a mean of 0.6 eV (28%) off, counting three that we couldn't calculate as wholly wrong, and their changes between electrodes 0.47 eV (94%), with 71% of signs right. In GaN the Fermi level always came out too near the valence band, by up to 1.2 eV. In our own tests, HSE06 in the whole stack differed from its edges alone by a mean of 0.15 eV, and by up to 0.7 (25%). An electrode twice as thick moved two stacks' barriers by up to 0.07 eV (3%), and Quantum ESPRESSO matched VASP's PBEsol barriers to a mean of 0.01 eV (under 1%). Faces of nearly the same energy can have very different barriers, and the search can miss a lower one. Between HfO₂, Hf₀.₅Zr₀.₅O₂ and ZrO₂ on one electrode, beyond the usual shift between those films, 30% of the barriers differed by over 0.25 eV (14% of their mean), and the worst by 2.5 eV, which can reverse the change on switching. So such a difference may come from the face that was found, and not from the film or electrode."], "members": [{"member": "HfO₂", "note": "Its cell has 79 Å², with an electrode strained by up to 4%.", "r²SCAN+rVV10": 1.35, "PBEsol": 1.11, "LDA": 1.04, "RPBE": 1.23, "TASK": 1.77}, {"member": "Hf₀.₅Zr₀.₅O₂", "note": "Its cell has 79 Å², with an electrode strained by up to 4%.", "r²SCAN+rVV10": 1.13, "PBEsol": 0.94, "LDA": 0.88, "RPBE": 0.98, "TASK": 1.4}, {"member": "ZrO₂", "note": "Its cell has 80 Å², with an electrode strained by up to 4%.", "r²SCAN+rVV10": 0.95, "PBEsol": 0.78, "LDA": 0.75, "RPBE": 0.81, "TASK": 1.17}], "agreement": {"margin": 0.05, "all methods": {"on_each_member's_sign": {"agree": 3, "disagree": 0}, "on_each_pair's_order": {"agree": 3, "disagree": 0}}, "PBEsol against r²SCAN+rVV10": {"on_each_member's_sign": {"agree": 3, "disagree": 0}, "on_each_pair's_order": {"agree": 3, "disagree": 0}, "mean_difference": -0.2, "mean_absolute_difference_as_percent_of_the_mean_size": 17.5, "mean_absolute_difference_in_changes_between_members_as_percent_of_their_mean_size": 17.5}, "LDA against r²SCAN+rVV10": {"on_each_member's_sign": {"agree": 3, "disagree": 0}, "on_each_pair's_order": {"agree": 3, "disagree": 0}, "mean_difference": -0.253, "mean_absolute_difference_as_percent_of_the_mean_size": 22.2, "mean_absolute_difference_in_changes_between_members_as_percent_of_their_mean_size": 27.5}, "RPBE against r²SCAN+rVV10": {"on_each_member's_sign": {"agree": 3, "disagree": 0}, "on_each_pair's_order": {"agree": 3, "disagree": 0}, "mean_difference": -0.137, "mean_absolute_difference_as_percent_of_the_mean_size": 12.0, "mean_absolute_difference_in_changes_between_members_as_percent_of_their_mean_size": 7.5}, "TASK against r²SCAN+rVV10": {"on_each_member's_sign": {"agree": 3, "disagree": 0}, "on_each_pair's_order": {"agree": 3, "disagree": 0}, "mean_difference": 0.303, "mean_absolute_difference_as_percent_of_the_mean_size": 26.5, "mean_absolute_difference_in_changes_between_members_as_percent_of_their_mean_size": 50.0}}}, {"quantity": "the upward polarisation in the film's middle, as a share of the bulk's at the same strain, after relaxing from the upward state", "methods_and_checks": ["Each is a shorted, periodic stack at 0 K, relaxed in r²SCAN+rVV10 in VASP from one domain, with interfaces that the learned potential PET-MAD proposed. The other methods are single points on that structure. The electrodes are strained onto the film, by amounts and in cells that can differ between members. An alloy is one ordered arrangement. A stack with an electrode of pure Fe, Co or Ni has collinear spin, and any other has no spin, even if it's magnetic. The barriers' changes on switching also miss our mark. Eight are a mean of 0.7 eV (130%) from measured ones, which is worse than guessing no change. SrRuO₃'s screening length on BaTiO₃ is 2.1 and 3.4 times two measured ones. An electrode twice as thick moved two stacks' changes by 0.05 eV (14 and 10%). Faces of nearly the same energy can have very different barriers, and the search can miss a lower one. Between HfO₂, Hf₀.₅Zr₀.₅O₂ and ZrO₂ on one electrode, beyond the usual shift between those films, 30% of the barriers differed by over 0.25 eV (14% of their mean), and the worst by 2.5 eV, which can reverse the change on switching. So such a difference may come from the face that was found, and not from the film or electrode."], "members": [{"member": "HfO₂", "note": "Its cell has 79 Å², with an electrode strained by up to 4%.", "r²SCAN+rVV10": 1.09}, {"member": "Hf₀.₅Zr₀.₅O₂", "note": "Its cell has 79 Å², with an electrode strained by up to 4%.", "r²SCAN+rVV10": 1.08}, {"member": "ZrO₂", "note": "Its cell has 80 Å², with an electrode strained by up to 4%.", "r²SCAN+rVV10": 1.07}]}, {"quantity": "the top electrode's electron barrier with the polarisation pointing away from it, less that with it pointing towards it, in eV", "methods_and_checks": ["Each is a shorted, periodic stack at 0 K, relaxed in r²SCAN+rVV10 in VASP from one domain, with interfaces that the learned potential PET-MAD proposed. The other methods are single points on that structure. The electrodes are strained onto the film, by amounts and in cells that can differ between members. An alloy is one ordered arrangement. A stack with an electrode of pure Fe, Co or Ni has collinear spin, and any other has no spin, even if it's magnetic. A barrier is the distance from the Fermi level to the film's band edge, extrapolated to its outermost cations along the straight line of the electrostatic potential at its middle's atoms, whose slope is the field. In a polar (001) fluorite that line is fitted with a tail from each face, which falls to 31% a plane, so its field is the one that the middle would have without the faces' distortions. A cubic electrode on a perovskite starts from one registry in both polarities, and otherwise each polarity has its own lowest interfaces. A change in their bonding can outweigh the imperfect screening, and reverse the sign. The barriers' changes on switching also miss our mark. Eight are a mean of 0.7 eV (130%) from measured ones, which is worse than guessing no change. SrRuO₃'s screening length on BaTiO₃ is 2.1 and 3.4 times two measured ones. An electrode twice as thick moved two stacks' changes by 0.05 eV (14 and 10%). Faces of nearly the same energy can have very different barriers, and the search can miss a lower one. Between HfO₂, Hf₀.₅Zr₀.₅O₂ and ZrO₂ on one electrode, beyond the usual shift between those films, 30% of the barriers differed by over 0.25 eV (14% of their mean), and the worst by 2.5 eV, which can reverse the change on switching. So such a difference may come from the face that was found, and not from the film or electrode."], "members": [{"member": "HfO₂", "note": "Its cell has 79 Å², with an electrode strained by up to 4%.", "r²SCAN+rVV10": -0.69, "PBEsol": -0.66, "LDA": -0.66, "RPBE": -0.68, "TASK": -0.72}, {"member": "Hf₀.₅Zr₀.₅O₂", "note": "Its cell has 79 Å², with an electrode strained by up to 4%.", "r²SCAN+rVV10": -0.59, "PBEsol": -0.53, "LDA": -0.54, "RPBE": -0.57, "TASK": -0.63}, {"member": "ZrO₂", "note": "Its cell has 80 Å², with an electrode strained by up to 4%.", "r²SCAN+rVV10": -0.47, "PBEsol": -0.42, "LDA": -0.42, "RPBE": -0.45, "TASK": -0.53}], "agreement": {"margin": 0.05, "all methods": {"on_each_member's_sign": {"agree": 3, "disagree": 0}, "on_each_pair's_order": {"agree": 3, "disagree": 0}}, "PBEsol against r²SCAN+rVV10": {"on_each_member's_sign": {"agree": 3, "disagree": 0}, "on_each_pair's_order": {"agree": 3, "disagree": 0}, "mean_difference": 0.0467, "mean_absolute_difference_as_percent_of_the_mean_size": 8.0, "mean_absolute_difference_in_changes_between_members_as_percent_of_their_mean_size": 13.6}, "LDA against r²SCAN+rVV10": {"on_each_member's_sign": {"agree": 3, "disagree": 0}, "on_each_pair's_order": {"agree": 3, "disagree": 0}, "mean_difference": 0.0433, "mean_absolute_difference_as_percent_of_the_mean_size": 7.4, "mean_absolute_difference_in_changes_between_members_as_percent_of_their_mean_size": 9.1}, "RPBE against r²SCAN+rVV10": {"on_each_member's_sign": {"agree": 3, "disagree": 0}, "on_each_pair's_order": {"agree": 3, "disagree": 0}, "mean_difference": 0.0167, "mean_absolute_difference_as_percent_of_the_mean_size": 2.9, "mean_absolute_difference_in_changes_between_members_as_percent_of_their_mean_size": 4.5}, "TASK against r²SCAN+rVV10": {"on_each_member's_sign": {"agree": 3, "disagree": 0}, "on_each_pair's_order": {"agree": 3, "disagree": 0}, "mean_difference": -0.0433, "mean_absolute_difference_as_percent_of_the_mean_size": 7.4, "mean_absolute_difference_in_changes_between_members_as_percent_of_their_mean_size": 13.6}}}, {"quantity": "the top electrode's effective screening length, in Å", "methods_and_checks": ["Each is a shorted, periodic stack at 0 K, relaxed in r²SCAN+rVV10 in VASP from one domain, with interfaces that the learned potential PET-MAD proposed. The other methods are single points on that structure. The electrodes are strained onto the film, by amounts and in cells that can differ between members. An alloy is one ordered arrangement. A stack with an electrode of pure Fe, Co or Ni has collinear spin, and any other has no spin, even if it's magnetic. A barrier is the distance from the Fermi level to the film's band edge, extrapolated to its outermost cations along the straight line of the electrostatic potential at its middle's atoms, whose slope is the field. In a polar (001) fluorite that line is fitted with a tail from each face, which falls to 31% a plane, so its field is the one that the middle would have without the faces' distortions. The effective screening length is ε₀ times the barrier's change on switching, over the displacement field's. A cubic electrode on a perovskite starts from one registry in both polarities, and otherwise each polarity has its own lowest interfaces. A change in their bonding can outweigh the imperfect screening, and reverse the sign. The barriers' changes on switching also miss our mark. Eight are a mean of 0.7 eV (130%) from measured ones, which is worse than guessing no change. SrRuO₃'s screening length on BaTiO₃ is 2.1 and 3.4 times two measured ones. An electrode twice as thick moved two stacks' changes by 0.05 eV (14 and 10%). Faces of nearly the same energy can have very different barriers, and the search can miss a lower one. Between HfO₂, Hf₀.₅Zr₀.₅O₂ and ZrO₂ on one electrode, beyond the usual shift between those films, 30% of the barriers differed by over 0.25 eV (14% of their mean), and the worst by 2.5 eV, which can reverse the change on switching. So such a difference may come from the face that was found, and not from the film or electrode."], "members": [{"member": "HfO₂", "note": "Its cell has 79 Å², with an electrode strained by up to 4%.", "r²SCAN+rVV10": -0.05}, {"member": "Hf₀.₅Zr₀.₅O₂", "note": "Its cell has 79 Å², with an electrode strained by up to 4%.", "r²SCAN+rVV10": -0.043}, {"member": "ZrO₂", "note": "Its cell has 80 Å², with an electrode strained by up to 4%.", "r²SCAN+rVV10": -0.035}]}, {"quantity": "the field along the polarisation, in MV/cm", "methods_and_checks": ["Each is a shorted, periodic stack at 0 K, relaxed in r²SCAN+rVV10 in VASP from one domain, with interfaces that the learned potential PET-MAD proposed. The other methods are single points on that structure. The electrodes are strained onto the film, by amounts and in cells that can differ between members. An alloy is one ordered arrangement. A stack with an electrode of pure Fe, Co or Ni has collinear spin, and any other has no spin, even if it's magnetic. A barrier is the distance from the Fermi level to the film's band edge, extrapolated to its outermost cations along the straight line of the electrostatic potential at its middle's atoms, whose slope is the field. In a polar (001) fluorite that line is fitted with a tail from each face, which falls to 31% a plane, so its field is the one that the middle would have without the faces' distortions. A cubic electrode on a perovskite starts from one registry in both polarities, and otherwise each polarity has its own lowest interfaces. A change in their bonding can outweigh the imperfect screening, and reverse the sign. The barriers' changes on switching also miss our mark. Eight are a mean of 0.7 eV (130%) from measured ones, which is worse than guessing no change. SrRuO₃'s screening length on BaTiO₃ is 2.1 and 3.4 times two measured ones. An electrode twice as thick moved two stacks' changes by 0.05 eV (14 and 10%). Faces of nearly the same energy can have very different barriers, and the search can miss a lower one. Between HfO₂, Hf₀.₅Zr₀.₅O₂ and ZrO₂ on one electrode, beyond the usual shift between those films, 30% of the barriers differed by over 0.25 eV (14% of their mean), and the worst by 2.5 eV, which can reverse the change on switching. So such a difference may come from the face that was found, and not from the film or electrode."], "members": [{"member": "HfO₂", "note": "Its cell has 79 Å², with an electrode strained by up to 4%.", "r²SCAN+rVV10": 3.96, "PBEsol": 3.78, "LDA": 3.77, "RPBE": 3.87, "TASK": 4.13}, {"member": "Hf₀.₅Zr₀.₅O₂", "note": "Its cell has 79 Å², with an electrode strained by up to 4%.", "r²SCAN+rVV10": 3.34, "PBEsol": 3.0, "LDA": 3.1, "RPBE": 3.23, "TASK": 3.58}, {"member": "ZrO₂", "note": "Its cell has 80 Å², with an electrode strained by up to 4%.", "r²SCAN+rVV10": 2.68, "PBEsol": 2.4, "LDA": 2.38, "RPBE": 2.58, "TASK": 3.02}], "agreement": {"margin": 0.3, "all methods": {"on_each_member's_sign": {"agree": 3, "disagree": 0}, "on_each_pair's_order": {"agree": 3, "disagree": 0}}, "PBEsol against r²SCAN+rVV10": {"on_each_member's_sign": {"agree": 3, "disagree": 0}, "on_each_pair's_order": {"agree": 3, "disagree": 0}, "mean_difference": -0.267, "mean_absolute_difference_as_percent_of_the_mean_size": 8.0, "mean_absolute_difference_in_changes_between_members_as_percent_of_their_mean_size": 12.5}, "LDA against r²SCAN+rVV10": {"on_each_member's_sign": {"agree": 3, "disagree": 0}, "on_each_pair's_order": {"agree": 3, "disagree": 0}, "mean_difference": -0.243, "mean_absolute_difference_as_percent_of_the_mean_size": 7.3, "mean_absolute_difference_in_changes_between_members_as_percent_of_their_mean_size": 8.6}, "RPBE against r²SCAN+rVV10": {"on_each_member's_sign": {"agree": 3, "disagree": 0}, "on_each_pair's_order": {"agree": 3, "disagree": 0}, "mean_difference": -0.1, "mean_absolute_difference_as_percent_of_the_mean_size": 3.0, "mean_absolute_difference_in_changes_between_members_as_percent_of_their_mean_size": 1.6}, "TASK against r²SCAN+rVV10": {"on_each_member's_sign": {"agree": 3, "disagree": 0}, "on_each_pair's_order": {"agree": 3, "disagree": 0}, "mean_difference": 0.25, "mean_absolute_difference_as_percent_of_the_mean_size": 7.5, "mean_absolute_difference_in_changes_between_members_as_percent_of_their_mean_size": 13.3}}}]}